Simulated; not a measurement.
{"formula": "Li4Fe3Sn2V3O16", "space_group": "P1", "property": "Bader charges", "method": {"name": "r²SCAN+U (U = 2.5 eV on Fe and 1 eV on V), with Bader's analysis of the density", "program": "our DFT code", "known_error": "In our tests on over 100 crystals, our DFT code's and VASP's mean charges of an element differed by 0.01 e in the median, and by about 0.3 e at most, in perchlorates, where our DFT code's match a calculation with all the electrons."}, "notes": ["Sites are numbered by element in the order of the structure's list, and are given only where an element's atoms differ by 0.05 e or more.", "A Bader charge is not an oxidation state: in a salt it's usually smaller, and in an alloy it also counts how the atoms share the space.", "Our own script averages the atoms' charges, and gives any maximum of the density on a bond between two like atoms of a non-metal or metalloid to those atoms.", "The values leave out spin–orbit coupling.", "The remaining notes are on the crystal's structure and ground state.", "In our tests on oxides, the gap in r²SCAN with a U missed measured ones by 0.5 eV on average, and was about as often too wide as too narrow.", "r²SCAN+U can choose the wrong magnetic order, or give one to a crystal that really has none."], "caution": "The crystal's structure or ground state is in some doubt; see the notes after the results.", "structure": {"cell": {"a": 5.894, "b": 5.924, "c": 9.663, "alpha": 89.82, "beta": 90.11, "gamma": 119.8}, "sites": [["Li", "1a", 0, 0, 0], ["Li", "1a", 0.0016, 0.0016, 0.5016], ["Li", "1a", 0.3201, 0.6678, 0.0992], ["Li", "1a", 0.6527, 0.332, 0.5996], ["Fe", "1a", 0.6536, 0.8262, 0.7822], ["Fe", "1a", 0.8275, 0.1712, 0.2823], ["Fe", "1a", 0.8279, 0.6641, 0.2811], ["Sn", "1a", 0.3305, 0.6666, 0.5022], ["Sn", "1a", 0.6642, 0.3359, 0.0027], ["V", "1a", 0.1658, 0.3418, 0.784], ["V", "1a", 0.1647, 0.8276, 0.7733], ["V", "1a", 0.3389, 0.1732, 0.2745], ["O", "1a", 0.0025, 0.9904, 0.6883], ["O", "1a", 0.0128, 0.0107, 0.1868], ["O", "1a", 0.0263, 0.523, 0.6561], ["O", "1a", 0.1563, 0.3229, 0.3967], ["O", "1a", 0.1578, 0.8384, 0.3941], ["O", "1a", 0.3206, 0.169, 0.8913], ["O", "1a", 0.3152, 0.6896, 0.89], ["O", "1a", 0.4679, 0.9643, 0.6539], ["O", "1a", 0.4727, 0.5164, 0.6564], ["O", "1a", 0.5005, 0.4752, 0.1547], ["O", "1a", 0.5028, 0.0357, 0.1543], ["O", "1a", 0.6305, 0.3196, 0.3877], ["O", "1a", 0.6747, 0.8401, 0.3955], ["O", "1a", 0.8343, 0.6798, 0.8979], ["O", "1a", 0.8385, 0.1671, 0.8936], ["O", "1a", 0.9556, 0.4811, 0.1572]], "relaxed_in": "r²SCAN+U (U = 2.5 eV on Fe and 1 eV on V)", "starting_structure": "a calculated one from the Materials Project"}, "values": {"mean_charges_e": {"Li": 0.9, "Fe": 1.91, "Sn": 2.56, "V": 2.12, "O": -1.3}, "charges_of_unlike_sites_e": {"V1": 1.96, "V2": 2.2, "V3": 2.21, "O1": -1.27, "O2": -1.27, "O3": -1.29, "O4": -1.33, "O5": -1.33, "O6": -1.32, "O7": -1.25, "O8": -1.29, "O9": -1.32, "O10": -1.29, "O11": -1.28, "O12": -1.25, "O13": -1.34, "O14": -1.33, "O15": -1.33, "O16": -1.32}, "mean_basin_volumes_Å3": {"Li": 3.0, "Fe": 7.6, "Sn": 10.2, "V": 7.2, "O": 13.5}}, "ground_state": {"method": "r²SCAN+U", "program": "our DFT code", "energy_above_hull_meV_per_atom": 42, "magnetic_order": "antiferromagnetic", "kind_of_order_is_decided_in_this_method": false}, "notes_on_the_results": {"notes": ["The remaining notes are on the crystal's structure and ground state.", "The magnetic order is undecided, since the lowest states are too close to rank with confidence.", "The gap depends on the order: in r²SCAN+U and on the same k-points, another state, with a net moment of 9.0 μB per formula unit, has a gap that is 0.12 eV narrower."]}, "run_times": {"this_property": ["Our DFT code, r²SCAN+U single point with Bader charges (56 atoms, 84 k-points, spin-polarised): 11 min on 16 vCPUs (Intel Xeon)."]}}